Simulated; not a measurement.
{"formula": "CaZn2Ga3", "space_group": "P6/mmm", "property": "Bader charges", "method": {"name": "r²SCAN, with Bader's analysis of the density", "program": "our DFT code", "known_error": "In our tests on over 100 crystals, our DFT code's and VASP's mean charges of an element differed by 0.01 e in the median, and by about 0.3 e at most, in perchlorates, where our DFT code's match a calculation with all the electrons."}, "notes": ["A Bader charge is not an oxidation state: in a salt it's usually smaller, and in an alloy it also counts how the atoms share the space.", "Our own script averages the atoms' charges, and gives any maximum of the density on a bond between two like atoms of a non-metal or metalloid to those atoms.", "Electrons between the atoms, as in an electride, count as an atom's unless the density has a maximum there."], "values": {"mean_charges_e": {"Ca": 1.39, "Zn": -0.14, "Ga": -0.37}, "mean_basin_volumes_Å3": {"Ca": 15.1, "Zn": 16.9, "Ga": 21.0}}, "structure": {"cell": {"a": 5.595, "c": 4.123}, "sites": [["Ca", "1a", 0, 0, 0], ["Zn", "2c", "1/3", "2/3", 0], ["Ga", "3g", 0.5, 0, 0.5]], "relaxed_in": "r²SCAN", "starting_structure": "a calculated one from the Alexandria database"}, "ground_state": {"method": "r²SCAN", "program": "our DFT code", "energy_above_hull_meV_per_atom": 135, "magnetic_order": "none"}, "run_times": {"this_property": ["Our DFT code, r²SCAN single point with Bader charges (6 atoms, 972 k-points): 23 s on 4 vCPUs (Intel Xeon)."]}}